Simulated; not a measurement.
{"series": "added Br, on bare NbN(100)", "what_changes": "the coverage", "about": "These values are gathered from the members' own records, and the series may have further members that aren't given here. A pair of members is compared in the methods that have both. The methods disagree on it if two put it in opposite orders, each by more than any stated margin, and it's otherwise too close to tell if one is within that margin. Signs are counted likewise. A percentage is null where the mean size is within the margin. Agreement between methods doesn't show that they're right.", "quantities": [{"quantity": "the mean energy of 1/2 Br₂(g) → Br(surface), in eV", "methods_and_checks": ["r²SCAN+rVV10, on the lowest structures that a search on learned potentials and DFT's relaxations found. A mean or a change counts from the starting surface. RPBE and rev-vdW-DF2 are single points on the r²SCAN+rVV10 structures and lattice, and of those only rev-vdW-DF2 has dispersion. The cell keeps the untreated lattice, so a modified layer can be strained. Energies have no zero-point, thermal or spin–orbit terms, and none is a barrier. These values haven't been checked against measurements."], "members": [{"member": "1.3 per nm², or 1/8 for each (1×1) cell of the unreconstructed face", "note": "The added atoms lie on the surface, and break none of its back bonds.", "r²SCAN+rVV10": -2.51, "RPBE": -1.87, "rev-vdW-DF2": -2.21}, {"member": "2.6 per nm², or 1/4 for each (1×1) cell of the unreconstructed face", "note": "The added atoms lie on the surface, and break none of its back bonds.", "r²SCAN+rVV10": -2.43, "RPBE": -1.78, "rev-vdW-DF2": -2.14}, {"member": "5.2 per nm², or 1/2 for each (1×1) cell of the unreconstructed face", "note": "The added atoms lie on the surface, and break none of its back bonds.", "r²SCAN+rVV10": -2.33, "RPBE": -1.62, "rev-vdW-DF2": -2.05}, {"member": "7.7 per nm², or 3/4 for each (1×1) cell of the unreconstructed face", "note": "The added atoms lie on the surface, and break none of its back bonds. Its own record lists a doubt.", "r²SCAN+rVV10": -2.06, "RPBE": -1.3, "rev-vdW-DF2": -1.85}, {"member": "10.3 per nm², or 1 for each (1×1) cell of the unreconstructed face", "note": "Back bonds broken in the cell: 5. Added atoms that lie beneath a neighbour: 0. Atoms other than H, N, O, S and halogens that lie over 1.2 Å from the starting places that they best match: 1 Nb (up to 5.4 Å; 1 lifted by over 1.5 Å, and at most 2.5). New bonds among the surface's own atoms: 1 Nb–N. Its own record lists a doubt.", "r²SCAN+rVV10": -1.8, "RPBE": -1.07, "rev-vdW-DF2": -1.58}, {"member": "15.5 per nm², or 3/2 for each (1×1) cell of the unreconstructed face", "note": "Back bonds broken in the cell: 16. Added atoms that lie beneath a neighbour: 7. Atoms other than H, N, O, S and halogens that lie over 1.2 Å from the starting places that they best match: 10 Nb (up to 5.3 Å; 8 lifted by over 1.5 Å, and at most 5.3). With so many moved, another matching of the atoms could give far fewer broken and new bonds. The added atoms have parted a group of 32 of its own atoms from the rest, so which atom came from where is unsure. Its own record lists a doubt.", "r²SCAN+rVV10": -1.57, "RPBE": -1.0, "rev-vdW-DF2": -1.32}], "agreement": {"margin": 0.03, "all methods": {"on_each_member's_sign": {"agree": 6, "disagree": 0}, "on_each_pair's_order": {"agree": 15, "disagree": 0}}, "RPBE against r²SCAN+rVV10": {"on_each_member's_sign": {"agree": 6, "disagree": 0}, "on_each_pair's_order": {"agree": 15, "disagree": 0}, "mean_difference": 0.677, "mean_absolute_difference_as_percent_of_the_mean_size": 32.0, "mean_absolute_difference_in_changes_between_members_as_percent_of_their_mean_size": 18.7}, "rev-vdW-DF2 against r²SCAN+rVV10": {"on_each_member's_sign": {"agree": 6, "disagree": 0}, "on_each_pair's_order": {"agree": 15, "disagree": 0}, "mean_difference": 0.258, "mean_absolute_difference_as_percent_of_the_mean_size": 12.2, "mean_absolute_difference_in_changes_between_members_as_percent_of_their_mean_size": 10.1}}}, {"quantity": "the change of the work function, in eV", "methods_and_checks": [{"for": ["1.3 per nm², or 1/8 for each (1×1) cell of the unreconstructed face", "2.6 per nm², or 1/4 for each (1×1) cell of the unreconstructed face", "5.2 per nm², or 1/2 for each (1×1) cell of the unreconstructed face", "7.7 per nm², or 3/4 for each (1×1) cell of the unreconstructed face"], "about": "r²SCAN+rVV10, on the lowest structures that a search on learned potentials and DFT's relaxations found. A mean or a change counts from the starting surface. RPBE and rev-vdW-DF2 are single points on the r²SCAN+rVV10 structures and lattice, and of those only rev-vdW-DF2 has dispersion. The cell keeps the untreated lattice, so a modified layer can be strained. Energies have no zero-point, thermal or spin–orbit terms, and none is a barrier. These values haven't been checked against measurements."}, {"for": ["10.3 per nm², or 1 for each (1×1) cell of the unreconstructed face", "15.5 per nm², or 3/2 for each (1×1) cell of the unreconstructed face"], "about": "r²SCAN+rVV10, on the lowest structures that a search on learned potentials and DFT's relaxations found. A mean or a change counts from the starting surface. RPBE and rev-vdW-DF2 are single points on the r²SCAN+rVV10 structures and lattice, and of those only rev-vdW-DF2 has dispersion. The cell keeps the untreated lattice, so a modified layer can be strained. Energies have no zero-point, thermal or spin–orbit terms, and none is a barrier. These values haven't been checked against measurements. A rebuilt layer's shift of levels depends on the structure that its search ended in, which all the methods share. In 76 such layers a second search moved it by a mean 22% (0.24 eV) in r²SCAN+rVV10, and by up to 2 eV, with a change of sign. It moved 78 plain overlayers' shifts by a mean 4%, and seven of those by 0.05 to 0.5 eV."}], "members": [{"member": "1.3 per nm², or 1/8 for each (1×1) cell of the unreconstructed face", "r²SCAN+rVV10": 1.28, "RPBE": 1.26, "rev-vdW-DF2": 1.15}, {"member": "2.6 per nm², or 1/4 for each (1×1) cell of the unreconstructed face", "r²SCAN+rVV10": 2.14, "RPBE": 2.1, "rev-vdW-DF2": 1.9}, {"member": "5.2 per nm², or 1/2 for each (1×1) cell of the unreconstructed face", "r²SCAN+rVV10": 2.76, "RPBE": 2.67, "rev-vdW-DF2": 2.39}, {"member": "7.7 per nm², or 3/4 for each (1×1) cell of the unreconstructed face", "note": "Its own record lists a doubt.", "r²SCAN+rVV10": 2.7, "RPBE": 2.56, "rev-vdW-DF2": 2.28}, {"member": "10.3 per nm², or 1 for each (1×1) cell of the unreconstructed face", "note": "Its own record lists a doubt.", "r²SCAN+rVV10": 2.65, "RPBE": 2.54, "rev-vdW-DF2": 2.26}, {"member": "15.5 per nm², or 3/2 for each (1×1) cell of the unreconstructed face", "note": "Its own record lists a doubt.", "r²SCAN+rVV10": 2.9, "RPBE": 2.77, "rev-vdW-DF2": 2.48}], "agreement": {"margin": 0.03, "all methods": {"on_each_member's_sign": {"agree": 6, "disagree": 0}, "on_each_pair's_order": {"agree": 14, "disagree": 0, "too_close_to_tell": 1}}, "RPBE against r²SCAN+rVV10": {"on_each_member's_sign": {"agree": 6, "disagree": 0}, "on_each_pair's_order": {"agree": 14, "disagree": 0, "too_close_to_tell": 1}, "mean_difference": -0.0883, "mean_absolute_difference_as_percent_of_the_mean_size": 3.7, "mean_absolute_difference_in_changes_between_members_as_percent_of_their_mean_size": 8.9}, "rev-vdW-DF2 against r²SCAN+rVV10": {"on_each_member's_sign": {"agree": 6, "disagree": 0}, "on_each_pair's_order": {"agree": 14, "disagree": 0, "too_close_to_tell": 1}, "mean_difference": -0.328, "mean_absolute_difference_as_percent_of_the_mean_size": 13.7, "mean_absolute_difference_in_changes_between_members_as_percent_of_their_mean_size": 20.1}}}, {"quantity": "the energy to take off NbBr(g), in eV", "methods_and_checks": ["r²SCAN+rVV10. Each value is one local removal from the lowest structure that a search found, with ligands from within 5 Å. What stays behind was only relaxed, so a value is an upper bound, and can jump by several eV between members with the atom that was within reach and how well its hole heals. All the methods share those structures, so their agreement doesn't make such a jump a trend in etching. None has been checked against a measurement. RPBE and rev-vdW-DF2 are single points on the r²SCAN+rVV10 structures and lattice, and of those only rev-vdW-DF2 has dispersion. The cell keeps the untreated lattice, so a modified layer can be strained. Energies have no zero-point, thermal or spin–orbit terms, and none is a barrier."], "members": [{"member": "1.3 per nm², or 1/8 for each (1×1) cell of the unreconstructed face", "note": "Bonds cut: 5 Nb–N. It had 1 of its 1 ligand already.", "r²SCAN+rVV10": 8.24, "RPBE": 7.02, "rev-vdW-DF2": 8.71}, {"member": "2.6 per nm², or 1/4 for each (1×1) cell of the unreconstructed face", "note": "Bonds cut: 5 Nb–N. It had 1 of its 1 ligand already.", "r²SCAN+rVV10": 7.94, "RPBE": 6.72, "rev-vdW-DF2": 8.47}, {"member": "5.2 per nm², or 1/2 for each (1×1) cell of the unreconstructed face", "note": "Bonds cut: 5 Nb–N. It had 1 of its 1 ligand already.", "r²SCAN+rVV10": 7.84, "RPBE": 6.44, "rev-vdW-DF2": 8.35}, {"member": "7.7 per nm², or 3/4 for each (1×1) cell of the unreconstructed face", "note": "Bonds cut: 5 Nb–N. It had 1 of its 1 ligand already. Its own record lists a doubt.", "r²SCAN+rVV10": 7.27, "RPBE": 5.62, "rev-vdW-DF2": 7.95}, {"member": "10.3 per nm², or 1 for each (1×1) cell of the unreconstructed face", "note": "Bonds cut: 5 Nb–N. It had 1 of its 1 ligand already. Its own record lists a doubt.", "r²SCAN+rVV10": 6.87, "RPBE": 5.01, "rev-vdW-DF2": 7.42}, {"member": "15.5 per nm², or 3/2 for each (1×1) cell of the unreconstructed face", "note": "Bonds cut: 5 Nb–N. It had 1 of its 1 ligand already. Its own record lists a doubt.", "r²SCAN+rVV10": 7.39, "RPBE": 5.78, "rev-vdW-DF2": 7.85}], "agreement": {"margin": 0.03, "all methods": {"on_each_member's_sign": {"agree": 6, "disagree": 0}, "on_each_pair's_order": {"agree": 14, "disagree": 1}}, "RPBE against r²SCAN+rVV10": {"on_each_member's_sign": {"agree": 6, "disagree": 0}, "on_each_pair's_order": {"agree": 15, "disagree": 0}, "mean_difference": -1.49, "mean_absolute_difference_as_percent_of_the_mean_size": 19.7, "mean_absolute_difference_in_changes_between_members_as_percent_of_their_mean_size": 50.5}, "rev-vdW-DF2 against r²SCAN+rVV10": {"on_each_member's_sign": {"agree": 6, "disagree": 0}, "on_each_pair's_order": {"agree": 14, "disagree": 1}, "mean_difference": 0.533, "mean_absolute_difference_as_percent_of_the_mean_size": 7.0, "mean_absolute_difference_in_changes_between_members_as_percent_of_their_mean_size": 14.6}}}, {"quantity": "the energy to take off NbBr₅(g), in eV", "methods_and_checks": ["r²SCAN+rVV10. Each value is one local removal from the lowest structure that a search found, with ligands from within 5 Å. What stays behind was only relaxed, so a value is an upper bound, and can jump by several eV between members with the atom that was within reach and how well its hole heals. All the methods share those structures, so their agreement doesn't make such a jump a trend in etching. None has been checked against a measurement. RPBE and rev-vdW-DF2 are single points on the r²SCAN+rVV10 structures and lattice, and of those only rev-vdW-DF2 has dispersion. The cell keeps the untreated lattice, so a modified layer can be strained. Energies have no zero-point, thermal or spin–orbit terms, and none is a barrier."], "members": [{"member": "7.7 per nm², or 3/4 for each (1×1) cell of the unreconstructed face", "note": "Bonds cut: 5 Nb–N and 4 Nb–Br. It had 1 of its 5 ligands, and took 4 from other atoms. Its own record lists a doubt.", "r²SCAN+rVV10": 5.15, "RPBE": 1.6, "rev-vdW-DF2": 5.01}, {"member": "10.3 per nm², or 1 for each (1×1) cell of the unreconstructed face", "note": "Bonds cut: 1 Nb–N and 4 Nb–Br. It had 5 of its 5 ligands already. With the rest in its lowest known form it would be 2.59 eV in r²SCAN+rVV10. Its own record lists a doubt.", "r²SCAN+rVV10": 2.95, "RPBE": -0.5, "rev-vdW-DF2": 2.73}, {"member": "15.5 per nm², or 3/2 for each (1×1) cell of the unreconstructed face", "note": "Bonds cut: 5 Nb–N and 7 Nb–Br. It had none of its 5 ligands, and took 5 from other atoms. With the rest in its lowest known form it would be 0.98 eV in r²SCAN+rVV10. Its own record lists a doubt.", "r²SCAN+rVV10": 5.62, "RPBE": 1.38, "rev-vdW-DF2": 5.14}], "agreement": {"margin": 0.03, "all methods": {"on_each_member's_sign": {"agree": 2, "disagree": 1}, "on_each_pair's_order": {"agree": 2, "disagree": 1}}, "RPBE against r²SCAN+rVV10": {"on_each_member's_sign": {"agree": 2, "disagree": 1}, "on_each_pair's_order": {"agree": 2, "disagree": 1}, "mean_difference": -3.75, "mean_absolute_difference_as_percent_of_the_mean_size": 81.9, "mean_absolute_difference_in_changes_between_members_as_percent_of_their_mean_size": 29.6}, "rev-vdW-DF2 against r²SCAN+rVV10": {"on_each_member's_sign": {"agree": 3, "disagree": 0}, "on_each_pair's_order": {"agree": 3, "disagree": 0}, "mean_difference": -0.28, "mean_absolute_difference_as_percent_of_the_mean_size": 6.1, "mean_absolute_difference_in_changes_between_members_as_percent_of_their_mean_size": 12.7}}}]}